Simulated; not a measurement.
{"formula": "CaYPS", "space_group": "R3m", "property": "relaxed structure and formation energy", "method": {"name": "r²SCAN", "program": "dft", "known_error": "On compounds other than oxides and halides in our tests, it missed measured formation enthalpies by 0.06 eV per atom and volumes by 1.6% on average. Its competing phases and elements may have used any of our builds. Put on one zero, their energies agreed within 0.13 meV per atom in nine of ten, but about one magnetic run in fifty ended in another state."}, "notes": ["A learned potential took the relaxation's first steps, and DFT finished it. No distortion of lower symmetry was looked for, except any that an order of spins or orbitals brings, so the crystal may be unstable against one.", "The hull is built from a list of measured and predicted phases of these elements, in the same method. Most of those were relaxed by a learned potential and then loosely by DFT, which in a few left the potential's cell as it was.", "In our tests the cohesive energies of 22 transition metals missed by 0.4 eV per atom on average, and a compound carries its elements' errors in proportion.", "Our list of phases has no other structure of this formula, so none was compared."], "values": {"formation_energy_eV_per_atom": -2.082, "energy_above_hull_meV_per_atom": 84, "cohesive_energy_eV_per_atom": 5.22, "band_gap_eV": 0.89, "gap_is_direct": false, "least_direct_gap_eV": 1.56, "density_g_per_cm3": 3.42, "volume_Å3_per_atom": 23.34, "magnetic_order": "none", "dimensions_of_bonding": 3, "is_polar": true, "nearest_neighbours_Å": {"Y–P": 2.77, "Y–S": 2.87, "Ca–P": 2.88}, "neighbours": {"Ca": "3 P at 2.88 Å and 3 S at 2.91 Å [CaP₃S₃ octahedron]", "Y": "3 P at 2.77 Å and 3 S at 2.87 Å [YP₃S₃ octahedron]", "P": "3 Y at 2.77 Å and 3 Ca at 2.88 Å", "S": "3 Y at 2.87 Å and 3 Ca at 2.91 Å"}, "shortest_distances_of_other_pairs_Å": {"Ca–Y": 3.96}, "lowest_mixture_of_other_formulas": [{"formula": "CaS", "space_group": "Fm-3m", "share_of_atoms": 0.5, "formation_energy_eV_per_atom": -2.461, "structure_is_from": "the Materials Project"}, {"formula": "YP", "space_group": "Fm-3m", "share_of_atoms": 0.5, "formation_energy_eV_per_atom": -1.872, "structure_is_from": "the Materials Project"}], "energy_above_that_mixture_meV_per_atom": 84}, "structure": {"cell": {"a": 4.033, "c": 19.886}, "sites": [["Ca", "3a", 0, 0, 0], ["Y", "3a", 0, 0, 0.4943], ["P", "3a", 0, 0, 0.7523], ["S", "3a", 0, 0, 0.2453]], "relaxed_in": "r²SCAN", "before_relaxation": {"source": "a calculated one from the Alexandria database", "space_group": "R3m", "cell": {"a": 4.038, "c": 19.927}, "sites": [["Ca", "3a", 0, 0, 0], ["Y", "3a", 0, 0, 0.4943], ["P", "3a", 0, 0, 0.7522], ["S", "3a", 0, 0, 0.2454]]}}, "notes_on_the_results": {"notes": ["Through its 3 P and 3 S, Ca shares edges with 6 Ca and 6 Y, and corners with 6 Y. Through its 3 P and 3 S, Y shares edges with 6 Ca and 6 Y, and corners with 6 Ca.", "The formation energy is relative to fcc Ca, hcp Y (ferromagnetic in r²SCAN, unlike the real metal; the moments lower that metal by about 40 meV per Y atom), black P (measured enthalpies usually start from red P or else from white P, which lies higher) and orthorhombic S₈.", "No moments survive from a start with parallel spins.", "The band gap is indirect, from Γ to the zone-boundary point k = (0, 0.5, 1). The least direct gap lies at the zone-boundary point k = (0, 0.5, 1). Here k is in the reciprocal axes of the conventional cell.", "At its size, the gap in r²SCAN is typically 20 to 40% too narrow, by our tests, and can be under half the real one."]}, "run_times": {"relaxation_and_ground_state": ["The learned potential PET-MAD, first guess at the structure, which DFT may not use (4 atoms): 10 s on 4 vCPUs (Intel Xeon).", "r²SCAN single point, 2 runs (4 atoms): 7 s (500 k-points) and 8 s (108 k-points, spin-polarised) on 4 vCPUs (AMD EPYC).", "r²SCAN relaxation (4 atoms, 196 k-points, 5 steps): 9 s on 4 vCPUs (AMD EPYC).", "r²SCAN single point with band energies, 3 runs (4 atoms, 256 k-points): from 6 s (bands at 32 k-points) to 12 s (bands at 150 k-points) on 4 vCPUs (AMD EPYC), summing to 26 s.", "Together these used 4.0 vCPU-minutes."]}}